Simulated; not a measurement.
{"formula": "ZnC4O4·2H2O", "space_group": "C2/c", "property": "Seebeck coefficient against doping and temperature", "of": {"carriers": "electrons"}, "method": {"name": "Boltzmann equation at a constant relaxation time, on HSE06's bands with spin–orbit coupling, as our own script fitted them to its levels and r²SCAN's", "program": "The DFT code and BoltzTraP2 26.3.1", "known_error": "In our only tests with gaps over 1 eV in r²SCAN, on three oxides and TiCoSb, whose gaps reach 2.2 eV, it fell short of all 14 measured coefficients, typically by a third."}, "notes": ["BoltzTraP2 interpolated the bands from 152 k-points that symmetry leaves distinct, and misses further points near the edges by about 2 meV.", "Each mass is that of one parabolic band with as many electrons and the same conductivity or Seebeck coefficient.", "The values without an axis are for grains of all orientations side by side. In so low a symmetry the axes are the conductivity's principal ones, which are found anew at each doping and temperature.", "While one sign of carrier conducts, the coefficient depends on how the relaxation time changes with energy, and not on its length. The second set of values has scattering in proportion to the density of states, which in doped crystals missed measurements by more, nearly always falling short, and sometimes had the wrong sign.", "Doping only moves the Fermi level in the static crystal's bands, which is crude at 10²¹ per cm³. Phonon drag and polarons are left out, and whether the crystal can be so doped or so heated isn't calculated.", "The remaining notes are on the crystal's structure and ground state.", "The gap in r²SCAN is typically 20 to 30% too narrow, by our tests."], "caution": "Some of these results are doubtful; see the notes after them.", "structure": {"cell": {"a": 13.133, "b": 7.17, "c": 7.753, "beta": 123.65}, "sites": [["Zn", "4c", 0.25, 0.25, 0], ["H", "8f", 0.0268, 0.1862, 0.941], ["H", "8f", 0.1388, 0.0782, 0.1329], ["C", "8f", 0.0417, 0.3716, 0.3401], ["C", "8f", 0.1397, 0.3817, 0.5564], ["O", "8f", 0.1068, 0.1293, 0.9952], ["O", "8f", 0.1257, 0.2876, 0.6797], ["O", "8f", 0.2301, 0.4824, 0.6057]], "relaxed_in": "r²SCAN", "starting_structure": "a measured one from the Crystallography Open Database"}, "values": {"net_doping_per_cm3": [1e+18, 1e+19, 1e+20, 1e+21], "seebeck_coefficient_microvolt_per_K": {"300 K": [-786, -588, -390, -192], "600 K": [-829, -631, -432, -232], "900 K": [-846, -648, -449, -248]}, "seebeck_coefficient_with_scattering_by_density_of_states_microvolt_per_K": {"300 K": [-781, -582, -385, -198], "600 K": [-866, -668, -470, -274], "900 K": [-901, -703, -504, -306]}, "seebeck_coefficient_by_axis_microvolt_per_K": {"best conducting": {"300 K": [-775, -577, -378, -176], "600 K": [-846, -648, -449, -250], "900 K": [-861, -663, -464, -264]}, "second": {"300 K": [-795, -597, -399, -205], "600 K": [-806, -608, -409, -207], "900 K": [-821, -623, -424, -222]}, "third": {"300 K": [-799, -600, -402, -204], "600 K": [-839, -641, -442, -242], "900 K": [-851, -653, -454, -253]}}, "conductivity_over_relaxation_time_1e18_per_ohm_m_s": {"300 K": [0.0031, 0.031, 0.31, 2.9], "600 K": [0.0023, 0.023, 0.23, 2.2], "900 K": [0.0019, 0.019, 0.19, 1.9]}, "conductivity_over_relaxation_time_by_axis_1e18_per_ohm_m_s": {"best conducting": {"300 K": [0.0043, 0.043, 0.43, 3.9], "600 K": [0.0033, 0.033, 0.33, 3.2], "900 K": [0.003, 0.03, 0.3, 2.9]}, "second": {"300 K": [0.004, 0.04, 0.4, 3.7], "600 K": [0.0028, 0.028, 0.27, 2.5], "900 K": [0.0021, 0.021, 0.2, 1.9]}, "third": {"300 K": [0.0011, 0.011, 0.11, 1.1], "600 K": [0.00091, 0.0091, 0.09, 0.88], "900 K": [0.00078, 0.0078, 0.078, 0.76]}}, "fermi_level_above_the_conduction_band_bottom_eV": {"300 K": [-0.19, -0.13, -0.07, 0.0], "600 K": [-0.42, -0.3, -0.18, -0.05], "900 K": [-0.65, -0.48, -0.3, -0.11]}, "conductivity_mass_in_electron_masses": {"300 K": [9.0, 9.0, 9.0, 9.8], "600 K": [12, 12, 12, 13], "900 K": [15, 15, 15, 15]}, "seebeck_mass_in_electron_masses": {"300 K": [9.7, 9.7, 9.6, 8.9], "600 K": [6.7, 6.7, 6.7, 6.3], "900 K": [5.1, 5.1, 5.1, 4.8]}, "highest_power_factor_over_relaxation_time_1e10_W_per_m_K2_s": {"300 K": 11, "600 K": 12, "900 K": 11}, "doping_at_that_power_factor_per_cm3": {"300 K": 1e+21, "600 K": 1e+21, "900 K": 1e+21}, "seebeck_coefficient_at_that_power_factor_microvolt_per_K": {"300 K": -192, "600 K": -232, "900 K": -248}, "gap_of_these_bands_eV": 5.47}, "ground_state": {"method": "r²SCAN", "program": "dft", "energy_above_hull_meV_per_atom": 222, "magnetic_order": "none"}, "notes_on_the_results": {"notes": ["The electrons are so heavy that they may hop rather than move in bands, which the calculation assumes.", "The bands are r²SCAN's, corrected by a fit to HSE06's own levels at 49 k-points. Near the edges the fit misses a point that is left out of it by about 19 meV, on average.", "The bands have a gap of 5.47 eV, against a gap of 4.21 eV in r²SCAN with spin–orbit coupling.", "Within 0.3 eV of their bottom, the conduction bands have minima at the zone-boundary point k = (0.5, 0.5, −0.5) (one valley) and at a point near k = (1.08, 0, −0.23) (2 valleys, 0.05 eV higher). Here k is in the reciprocal axes of the conventional cell. Near the valence band's top the fit misses one of HSE06's own levels by 103 meV. Valleys with a barrier of under 15 meV between them count as one.", "The highest power factor is sought among the dopings of 10¹⁷ to 10²¹ per cm³ that give the coefficient the carriers' own sign, and leave the Fermi level within 0.5 eV of the gap. At 300, 600 and 900 K it is still rising at one of those limits."]}, "run_times": {"this_property": ["r²SCAN+SOC single point with band energies, 5 runs (30 atoms, 36 k-points): from 14 s (bands at 40 k-points) to 55 s (bands at 33 k-points) on 16 vCPUs, summing to 2.2 min.", "Gaussian-process model of a hybrid's correction to the bands, 4 runs: 1 to 3 s each on 4 vCPUs (Intel Xeon), summing to 7 s.", "HSE06+SOC single point with band energies, 3 runs (30 atoms, 16 k-points, light settings): from 69 s (bands at 12 k-points) to 82 s (bands at 18 k-points) on 16 vCPUs (AMD EPYC), summing to 3.7 min.", "BoltzTraP2, band interpolation and Boltzmann transport (30 atoms, 16 bands, 152 irreducible k-points): 6 s on 4 vCPUs (Intel Xeon).", "BoltzTraP2, band interpolation and search for valleys (30 atoms, 16 bands, 152 irreducible k-points): 2 s on 4 vCPUs (Intel Xeon).", "Together these used 95 vCPU-minutes."]}}